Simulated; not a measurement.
{"formula": "Sc5As2Se", "space_group": "Pnma", "property": "electric field gradients and quadrupole couplings", "method": {"name": "r²SCAN", "program": "dft", "known_error": "In our tests on 74 crystals, 83 quadrupole couplings of various elements lay typically 10% from the measured ones, and within 25% four times in five, though small ones can be far off."}, "notes": ["The gradients are for atoms at rest. Vzz is the tensor's principal value of largest size. A coupling is the size of eQVzz/h, for the isotope's tabulated quadrupole moment Q (Stone, IAEA, INDC(NDS)-0833, 2021). A site's number counts its element's sites in the structure's order."], "caution": "Some of these results are doubtful; see the notes after them.", "structure": {"cell": {"a": 10.726, "b": 8.114, "c": 7.215}, "sites": [["Sc", "4c", 0.0025, 0.25, 0.0267], ["Sc", "4c", 0.2204, 0.25, 0.3414], ["Sc", "4c", 0.2936, 0.25, 0.85], ["Sc", "8d", 0.0704, 0.0542, 0.6914], ["As", "8d", 0.1729, 0.5078, 0.0664], ["Se", "4c", 0.4822, 0.25, 0.0852]], "relaxed_in": "r²SCAN", "starting_structure": "a calculated one from the Alexandria database"}, "values": {"sites": {"Sc1": {"Vzz_1e21_V_per_m2": 1.42, "asymmetry": 0.42, "isotope": "45Sc", "quadrupole_coupling_size_MHz": 7.54, "highest_NQR_line_MHz": 1.59}, "Sc2": {"Vzz_1e21_V_per_m2": -1.36, "asymmetry": 0.19, "isotope": "45Sc", "quadrupole_coupling_size_MHz": 7.23, "highest_NQR_line_MHz": 1.54}, "Sc3": {"Vzz_1e21_V_per_m2": -3.34, "asymmetry": 0.34, "isotope": "45Sc", "quadrupole_coupling_size_MHz": 17.8, "highest_NQR_line_MHz": 3.76}, "Sc4": {"Vzz_1e21_V_per_m2": -3.46, "asymmetry": 0.4, "isotope": "45Sc", "quadrupole_coupling_size_MHz": 18.4, "highest_NQR_line_MHz": 3.88}, "As": {"Vzz_1e21_V_per_m2": -3.38, "asymmetry": 0.91, "Vzz_axis": "at 26° to its shortest bond (to Sc)", "isotope": "75As", "quadrupole_coupling_size_MHz": 25.5, "highest_NQR_line_MHz": 14.4}, "Se": {"Vzz_1e21_V_per_m2": 5.7, "asymmetry": 0.01}}}, "ground_state": {"method": "r²SCAN", "program": "dft", "energy_above_hull_meV_per_atom": 32, "magnetic_order": "none"}, "notes_on_the_results": {"notes": ["By Löwdin's projections, As's p orbital along the axis of Vzz holds 1.39 electrons, and the two across it 1.38 each on average. These counts move charge from anions to cations, so they compare only between sites with like neighbours, and to about 0.03 electron. In our tests an imbalance of under 0.2 electron followed the gradient poorly.", "At Sc1, Sc2, Sc3, Sc4 and Se, a coarser mesh of k-points may change the gradient by up to a quarter, or by 0.04 × 10²¹ V/m² where it is small.", "Where the asymmetry is near 1, Vzz's sign and axis say little."]}, "run_times": {"this_property": ["r²SCAN single point with electric field gradients, 2 runs (32 atoms): 25 s (90 k-points) and 44 s (180 k-points) on 16 vCPUs (AMD EPYC).", "r²SCAN single point (32 atoms, 144 k-points): 60 s on 16 vCPUs (AMD EPYC).", "Together these used 34 vCPU-minutes."]}}